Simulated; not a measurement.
{"formula": "MnSc2Se2S2", "space_group": "Cm", "property": "electronic permittivity and Born charges", "method": {"name": "HSE06 perturbation theory, with the ions held, on the structure from r²SCAN, in its magnetic order", "program": "dft", "known_error": "In our tests of HSE06 on 15 magnetic insulators, beside four in which it gave no value or didn't finish, the electronic permittivity was typically 6% from the measured one, and no crystal's mean error was much over 10%, except in two compounds of Eu, whose values were 20 and 51% too high."}, "notes": ["The indices and the reflectance, at normal incidence, hold well below the gap and above the vibrations, and the polarisability is by Clausius and Mossotti's relation. A single permittivity is a mean over directions, and the single index and the reflectance follow from the mean electronic permittivity. The principal indices are listed lowest first, and the birefringence is their spread.", "Tensors have x along a and y in the plane of a and b, and a Born tensor is that of the atom at its site's listed position, with a row for each direction of the field. An element's sites are numbered in the structure's order.", "The structure's stability wasn't tested in HSE06.", "The remaining notes are on the crystal's structure and ground state.", "r²SCAN can choose the wrong magnetic order, or give one to a crystal that really has none."], "caution": "Some of these results are doubtful; see the notes after them.", "structure": {"cell": {"a": 13.877, "b": 3.757, "c": 6.545, "beta": 117.58}, "sites": [["Mn", "2a", 0, 0, 0], ["Sc", "2a", 0.262, 0, 0.3071], ["Sc", "2a", 0.7312, 0, 0.7543], ["Se", "2a", 0.1135, 0, 0.4644], ["Se", "2a", 0.369, 0, 0.053], ["S", "2a", 0.6335, 0, 0.0099], ["S", "2a", 0.867, 0, 0.5789]], "relaxed_in": "r²SCAN", "starting_structure": "a calculated one, made by putting other elements into a structure from the Materials Project or the Crystallography Open Database and relaxing it with the learned potential PET-OMat"}, "values": {"electronic_permittivity": 7.18, "refractive_index": 2.68, "principal_refractive_indices": [2.586, 2.708, 2.745], "birefringence": 0.159, "reflectance_below_the_gap": 0.208, "electronic_polarisability_Å3_per_formula_unit": 24.3, "electronic_permittivity_tensor": [[6.69, 0, -0.07], [0, 7.54, 0], [-0.07, 0, 7.32]], "born_charges_e": [{"site": "Mn", "mean": 2.77, "tensor": [[3.02, 0, 0.75], [0, 2.61, 0], [0.62, 0, 2.7]]}, {"site": "Sc1", "mean": 3.54, "tensor": [[2.85, 0, -0.75], [0, 4.05, 0], [-0.76, 0, 3.72]]}, {"site": "Sc2", "mean": 3.51, "tensor": [[2.53, 0, -0.64], [0, 4.18, 0], [-0.46, 0, 3.82]]}, {"site": "Se1", "mean": -2.25, "tensor": [[-1.45, 0, -0.04], [0, -2.43, 0], [0.05, 0, -2.86]]}, {"site": "Se2", "mean": -2.54, "tensor": [[-2.65, 0, 0.39], [0, -2.85, 0], [0.24, 0, -2.13]]}, {"site": "S1", "mean": -2.67, "tensor": [[-2.72, 0, 0.27], [0, -2.99, 0], [0.34, 0, -2.3]]}, {"site": "S2", "mean": -2.37, "tensor": [[-1.6, 0, 0.03], [0, -2.57, 0], [-0.03, 0, -2.95]]}]}, "ground_state": {"method": "r²SCAN", "program": "dft", "energy_above_hull_meV_per_atom": 32, "magnetic_order": "antiferromagnetic"}, "notes_on_the_results": {"notes": ["Those differ slightly, which adds to the error of any difference between the runs, and can by itself fail a check.", "The field's first k-mesh was too coarse, so HSE06's response is from a finer one.", "Where the gap without exact exchange is narrow or closed, as it is here, HSE06's electronic permittivity can be far off.", "The remaining notes are on the crystal's structure and ground state.", "Without a U, the gap in r²SCAN of a compound with moments on an open d shell can be several times too narrow."]}, "run_times": {"this_property": ["HSE06 single point (14 atoms, 24 k-points, spin-polarised): 2.1 min on 16 vCPUs (Intel Xeon).", "HSE06 DFPT permittivity and Born charges with their ground state (14 atoms, 24 k-points, spin-polarised): 36 min on 32 vCPUs (Intel Xeon).", "PBEsol+U single point (14 atoms, 30 k-points, spin-polarised): 12 s on 4 vCPUs (AMD EPYC).", "PBEsol+U single point (14 atoms, 120 k-points, spin-polarised): 28 s on 16 vCPUs (Intel Xeon).", "PBEsol+U single point with band energies, 2 runs (14 atoms, 120 k-points, spin-polarised): 21 s (bands at 23 k-points) and 57 s (bands at 128 k-points) on 16 vCPUs (Intel Xeon).", "HSE06 DFPT permittivity and Born charges with their ground state (14 atoms, 135 k-points, further k-points of its own for the field's response, spin-polarised): 43 min on 32 vCPUs (Intel Xeon).", "Together these used 43 vCPU-hours."]}}